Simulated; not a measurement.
{"step": "CH3NH* → CH3* + NH*", "face": "β-Mo₂N(001)", "about": "Part of a network of reactions for the thermal atomic layer deposition of Mo2N on itself. The slab was cut from the crystal at rev-vdW-DF2's lattice (a = 4.244, c = 7.987 Å), and is 10.3 Å thick, with its lowest 67% of atoms held and Mo and N outermost. In rev-vdW-DF2 it had the lowest surface energy of 12 endings with the film's own formula, of 8 low-index faces that aren't polar, each in its smallest cell. In rev-vdW-DF2's tests of this slab with Cl, CO and an adatom, a finer k-mesh than the energies' moved an energy of adsorption by up to 0.03 eV (1.3%), a wider cell (where the site was the same) by 0.01 eV (0.4%), and more held layers by 0.01 eV (0.6%), where the percentages are of those energies' mean size. In rev-vdW-DF2 3.5% of the bulk crystal's phonon modes are imaginary, down to 125i cm⁻¹, so it may distort, though this slab didn't. By that functional's static energies this ending would take up more N wherever the film is stable, so a lone fragment here binds to a face that would probably be partly covered. Vibrations are taken on a rigid slab, so by the reduced mass the stretch of a bond to one of its N, other than H's, can be a quarter or more too low. The film is taken to be this form of the crystal, though it may grow in another, or be amorphous.", "method": "Plane-wave PAW DFT in our DFT code. rev-vdW-DF2 made the structures and vibrations, from starts that learned potentials proposed, and r²SCAN+rVV10, optB88-vdW and RPBE are single points on those structures. optB88-vdW is close kin to rev-vdW-DF2, so their agreement shows little, and RPBE has no dispersion, so it binds large fragments too weakly. A star marks what is adsorbed. Each fragment is alone in its cell on a clean face, where a film that grows is crowded and rough. Energies are electronic, with no zero-point energy unless they say so. The slab is Mo72N36, with its lowest 72 atoms held, in a cell of 1.08 nm² by 27.5 Å, with a dipole correction. Its k-mesh is 2×2 shifted for structures and 3×3 shifted for energies, which are extrapolated from a Gaussian smearing of 0.2 eV. Each energy had a search for lower electronic states. rev-vdW-DF2's also tested for a magnet, and the other methods have spin only where it found one. Wavenumbers are with the slab held still, so by the reduced mass the stretch of a bond to one of its atoms is too low, by up to about half where that atom is much the lighter. Reactants and products are each at their lowest found, and apart, from runs that aren't among those timed here. Atoms count as bonded within 1.22 times the sum of their covalent radii plus 0.1 Å, and hollows of different stacking aren't told apart.", "search": "The learned potential PET-MAD began 18 scans and 40 guesses with the bonds half made, and refined the lowest, which it also tried at 24 other places. Another learned potential climbed from 32 copies of the lowest tops. DFT tried 3 of the lowest paths, and a lower one may exist. Moves between sites and conformers are taken to be faster than the step. One calculator jumped between all these structures, which is the likely cause of any warning on its trajectory's energy.", "known_errors": ["Against 15 barriers of small molecules on Ru, Rh, Ir and NiAl, derived from measurements (three are those of functionals that match molecular beams, one of them RPBE), the mean absolute error was 0.41 eV (46% of the mean size) in rev-vdW-DF2, 0.50 (55%) in r²SCAN+rVV10, 0.35 (39%) in optB88-vdW and 0.16 (18%) in RPBE. On average rev-vdW-DF2 put the 7 from the gas 0.56 eV (77%) too low, the 5 splittings on the surface 0.29 eV (31%) too low and the 3 recombinations 0.28 eV (22%) too high. In rev-vdW-DF2, 29 differences between them of over 0.2 eV (0.87 on average) were 58% off, and 86% had the right sign. So rev-vdW-DF2 missed our pass mark (0.2 eV and 25%, with differences under 50% off and 85% right in sign). RPBE met it. Trends between faces are barely tested. No measured case had a halogen, a precursor or a large ligand, or was on Mo or a silicide.", "A random 162 steps were searched again on PET-MAD alone, about three times as hard and from another seed. In rev-vdW-DF2 its top was over 0.1 eV lower (about 14% of a typical barrier) in 24, and that much higher in 11. Only 10 of the lower ones were converged saddles that lead to the products, and those were at most 0.5 eV lower.", "As a test of the program alone, VASP made r²SCAN+rVV10 single points on the same structures for 1099 steps of smaller fragments without spin. Its barriers differed from our DFT code's by a mean 0.004 eV (0.6% of their mean size), and by at most 0.03."], "outcome": "The top is a saddle that was converged on DFT's forces, with a negative curvature along its mode. DFT relaxations from its two sides gave the structures before and after it. Those could stop at 0.05 eV/Å, so either may be a shelf and no true minimum.", "top_above_the_reactants_eV": {"rev-vdW-DF2": 1.54, "r²SCAN+rVV10": 1.7, "optB88-vdW": 1.56, "RPBE": 1.64, "range": "0.16 eV, 10% of their mean size (0.16 eV without RPBE)"}, "reaction_energy_eV": {"rev-vdW-DF2": -0.5, "r²SCAN+rVV10": -0.48, "optB88-vdW": -0.48, "RPBE": -0.3, "range": "0.20 eV, 45% of their mean size (0.02 eV without RPBE)", "signs": "agree"}, "rates": {"about": "By transition-state theory, at kT/h over the highest in free energy of the top and the two sides, with no tunnelling, diffusion or count of equivalent paths. Where two fragments meet, a constant is per site, and is to be multiplied by both coverages. The adsorbate's atoms vibrate harmonically on a rigid slab, with imaginary modes and those under 50 cm⁻¹ raised to that, which understates the entropy of what is loosely bound.", "°C": [200, 300, 400], "forward": {"rev-vdW-DF2_zero_point_change_to_the_top_eV": -0.14, "rev-vdW-DF2_prefactor_over_the_top_at_300_°C_per_s": "7.6e+12", "log10_rate_constant_per_s": {"rev-vdW-DF2": [-2.2, 0.5, 2.4], "r²SCAN+rVV10": [-3.8, -0.8, 1.3], "optB88-vdW": [-2.4, 0.4, 2.3], "RPBE": [-3.2, -0.4, 1.7], "range": [1.6, 1.3, 1.1], "range_without_RPBE": [1.6, 1.3, 1.1]}}, "backward": {"rev-vdW-DF2_zero_point_change_to_the_top_eV": 0.02, "rev-vdW-DF2_prefactor_over_the_top_at_300_°C_per_s": "8.1e+12", "log10_rate_constant_per_s": {"rev-vdW-DF2": [-9.2, -5.3, -2.6], "r²SCAN+rVV10": [-10.5, -6.4, -3.5], "optB88-vdW": [-9.1, -5.2, -2.5], "RPBE": [-8.1, -4.4, -1.8], "range": [2.4, 2.0, 1.7], "range_without_RPBE": [1.4, 1.2, 1.0]}}}, "in_rev-vdW-DF2": {"apart": {"CH3NH*": "N to 2 Mo", "CH3*": "C to 2 Mo; H to 1 Mo", "NH*": "N to 4 Mo"}, "along_the_path": {"before": {"eV_against_the_top_on_the_structures_mesh": -1.5, "parting_C1–N5_Å": 1.48, "bonded": "N to 2 Mo"}, "top": {"eV_against_the_top_on_the_structures_mesh": 0.0, "parting_C1–N5_Å": 1.98, "bonded": "C to 1 Mo; N to 2 Mo"}, "after": {"eV_against_the_top_on_the_structures_mesh": -1.96, "parting_C1–N5_Å": 2.92, "bonded": "C to 1 Mo; N to 4 Mo"}}, "at_the_top": {"bonds_to_the_slab_Å": {"C1–Mo(s)": [2.4], "N5–Mo(s)": [2.08, 2.09]}, "own_bonds_Å": {"C1–H2": 1.09, "C1–H3": 1.09, "C1–H4": 1.12, "N5–H6": 1.02}, "bader_charge_e": -0.74, "bader_charges_e": {"C1": -0.14, "H2": 0.03, "H3": 0.05, "H4": 0.01, "N5": -1.03, "H6": 0.35}, "work_function_eV": {"clean": 4.15, "with_it": 3.87}, "d_band_centre_of_the_bonded_atoms_when_clean_eV": -0.3, "largest_move_of_a_slab_atom_Å": 0.2, "wavenumbers_cm-1": "649i 146 171 212 279 301 496 584 660 786 945 1107 1348 1378 2732 3036 3126 3352", "structure_Å": "C1 0.00 0.00 2.18; H2 0.23 0.77 2.92; H3 -0.70 -0.76 2.53; H4 0.95 -0.48 1.84; N5 -1.29 1.08 1.15; H6 -1.27 1.87 1.80; Mo(s) 0.19 0.41 -0.17; Mo(s) -2.63 0.34 -0.26"}}, "run_times": ["a search for a fragment's poses with the learned potential PET-MAD (114 atoms): 293 s on 16 vCPUs (AMD EPYC).", "a search for a step's saddles with the learned potential PET-MAD (114 atoms): 1,601 s on 16 vCPUs (AMD EPYC).", "rev-vdW-DF2 search for a saddle and its ends in our DFT code, with the learned potential PET-MAD choosing the steps (114 atoms): 1,248 s on 16 vCPUs (AMD EPYC).", "rev-vdW-DF2 relaxation of a slab in our DFT code (108 atoms): 56 s on 16 vCPUs (AMD EPYC).", "rev-vdW-DF2 single point on a slab in our DFT code, with a search for lower electronic states, 3 runs (108 to 114 atoms): 31 to 1,487 s each on 16 vCPUs (AMD EPYC, Intel Xeon).", "r²SCAN+rVV10 single point on a slab in our DFT code, with a search for lower electronic states, 2 runs (108 to 114 atoms): 227 to 523 s each on 16 vCPUs (AMD EPYC, Intel Xeon).", "optB88-vdW single point on a slab in our DFT code, with a search for lower electronic states, 2 runs (108 to 114 atoms): 88 to 95 s each on 16 vCPUs (AMD EPYC, Intel Xeon).", "RPBE single point on a slab in our DFT code, with a search for lower electronic states, 2 runs (108 to 114 atoms): 69 to 122 s each on 16 vCPUs (AMD EPYC, Intel Xeon).", "searches for saddles and their ends with a learned potential, and not DFT (114 atoms): 31 s on one shared H100.", "rev-vdW-DF2 force constants of an adsorbate by finite differences in our DFT code (114 atoms): 987 s on 16 vCPUs (AMD EPYC)."]}